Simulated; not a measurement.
{"material": "amorphous SiO₂/largely crystalline HfO₂ with an oxide layer of 75% C and 25% La", "family": "dipole layers between amorphous silica and largely crystalline hafnia", "design": {"dopant": "La", "codopant": "C", "share": 75}, "added_cations_1e14_per_cm2": {"C": 5.44, "La": 1.81}, "method": "Learned potentials made this structure. NEP89 quenched the two films, and PET-MAD relaxed them, and then, with every mass set to 25 u, melted the middle of the stack at 5000 K, held it at 3200 K for 4.5 ps, cooled it to 1400 K in 9 ps and then to 100 K, and relaxed it. r²SCAN at 500 eV (PAW, Γ point, dipole correction) then relaxed it for up to 12 steps, towards 0.12 eV/Å. Atoms tagged 0 stayed where the potentials put them, and those tagged 2 moved as one body. The undoped stacks' and crystalline oxides' values were calculated beforehand in the DFT code, with the same PAW files. A threshold shift is the vacuum step of a blank, which is the same stack with a layer of HfO₂, less this stack's. In trials with C alone, no chain of bonds joined the silica to the hafnia in 12 of 16 cells. The shift of such a cell is that of two separate faces with the oxide between them, and not of a bonded gate stack. About half of the carbon was free CO₂.", "check_against_measurements": "This method missed its check: for six elements, differences between mean shifts were 0.32 V off, where 0.25 was allowed and predicting no change gives 0.44. That supports a large change's direction, and not its size. The other quantities are unchecked.", "limits": "There is no silicon channel, gate metal or fixed charge, and the layer was put at the interface by hand. The potentials have no explicit long-range electrostatics. PET-MAD's energies favour large dipoles more than r²SCAN's do, so it probably exaggerates differences between layers. The slab's free faces can set its gap. The melt's height is fixed by an assumed volume for each oxide, which the added thickness mostly repeats.", "note": "This is one small glass. Its step scatters from glass to glass by 0.6 to 1.2 V, depending on the layer, so only the mean of many is a prediction. A state's shares are as the DFT code divides it among the atoms, and another division would give other shares.", "zero_of_the_shifts": "The blank only adds HfO₂ to HfO₂, which should shift nothing, yet its vacuum step lies 0.26 ± 0.05 V from that of the stack with no layer, for an unknown cause. So the zero of these shifts is unsure by about that much, and those from the blank were mostly more negative than the measured ones.", "r2SCAN": {"vacuum_step_hafnia_less_silica_eV": -0.363, "slab_gap_eV": 3.92, "highest_filled_state_shares": {"O": 0.95, "Si": 0.0, "Hf": 0.05, "C": 0.0, "La": 0.0}, "lowest_empty_state_shares": {"O": 0.08, "Si": 0.0, "Hf": 0.0, "C": 0.02, "La": 0.89}, "threshold_shift_V": -1.414, "largest_force_left_eV_per_angstrom": 0.976, "dopants": {"C": {"effective_coordination_number": 2.15, "oxygen_bond_angstrom": 1.179, "share_of_its_oxygens_on_Si": 0.08, "share_of_its_oxygens_on_Hf": 0.15}, "La": {"effective_coordination_number": 4.04, "oxygen_bond_angstrom": 2.338, "share_of_its_oxygens_on_Si": 0.33, "share_of_its_oxygens_on_Hf": 0.44}}, "Si_O_Si_bridges": 43, "oxygens_on_one_Si": 10, "O_O_bonds": 0}, "structure_from_the_learned_potentials": {"cell_angstrom": [10.5, 10.5, 31.0], "elements": "O O Si O Si Si Si O O O O Si O O O O O O O Si O Si O Si O Si Si O O Si O Si O O O O O Si O O Si O Si Si O O Si O O O O Si Si O O O Si O Si O O O O O O O O Si O Si Si O O O O O Hf O O Hf Hf Hf O O Hf O O O O O Hf O O Hf Hf Hf Hf O O O O O Hf O Hf O O O Hf O O O O O O O Hf Hf Hf Hf Hf O Hf Hf O O O O O O Hf O O Hf O O O Hf O O Hf O O O O O O C C La O O La C O O C O O O O O C O O C O", "tags": "10101110010010010110101010010010010000111011101000000100111001110110001011212111111121122221121212111121122121122222111111212111111121111221111111111111111111111111111", "positions_angstrom": [[5.764, 7.923, 10.66], [4.858, 1.587, 7.87], [4.973, 6.852, 9.716], [4.294, 5.002, 6.948], [8.038, 3.159, 17.353], [5.223, 2.156, 11.128], [7.098, 0.59, 15.673], [9.667, 4.363, 6.352], [8.791, 8.791, 8.496], [3.907, 1.624, 10.304], [9.619, 6.216, 8.016], [8.195, 3.984, 6.973], [4.387, 5.704, 10.703], [8.882, 0.385, 5.401], [7.023, 5.058, 6.617], [7.792, 7.031, 16.843], [2.601, 3.229, 6.136], [3.668, 8.288, 13.083], [8.83, 3.222, 11.196], [2.325, 1.642, 6.237], [5.526, 0.268, 15.801], [7.65, 1.052, 6.247], [9.802, 5.299, 14.452], [9.894, 7.629, 8.752], [6.229, 9.05, 13.042], [5.708, 5.776, 7.205], [1.197, 8.036, 6.476], [3.499, 1.067, 17.316], [0.794, 8.129, 8.074], [0.125, 5.529, 6.922], [8.039, 7.539, 12.024], [8.999, 10.402, 8.501], [2.305, 1.253, 7.84], [7.309, 0.926, 14.067], [0.942, 1.291, 5.494], [7.701, 0.554, 7.799], [5.988, 5.991, 8.792], [3.509, 1.893, 8.747], [6.981, 4.875, 10.791], [10.338, 6.772, 12.877], [5.583, 5.041, 11.587], [0.524, 9.231, 5.624], [6.444, 7.713, 12.131], [6.681, 0.102, 12.796], [7.813, 0.05, 18.868], [8.339, 3.732, 8.57], [4.32, 10.284, 16.779], [3.242, 3.494, 8.756], [4.696, 9.592, 7.313], [5.389, 7.23, 6.543], [7.774, 2.646, 6.194], [4.857, 0.524, 6.612], [4.173, 8.086, 7.221], [5.883, 6.253, 12.7], [3.883, 7.493, 8.714], [3.593, 0.827, 5.628], [7.71, 3.558, 10.099], [7.876, 0.111, 11.741], [9.595, 7.762, 11.766], [1.544, 5.079, 7.582], [6.196, 0.616, 5.713], [2.856, 4.553, 16.814], [5.051, 3.562, 12.004], [10.006, 7.236, 10.314], [0.556, 6.672, 5.855], [9.514, 0.433, 9.934], [3.391, 9.192, 16.068], [10.387, 0.167, 5.981], [2.803, 8.039, 6.36], [2.924, 4.26, 7.352], [9.484, 0.208, 11.533], [10.269, 0.291, 7.591], [4.934, 2.705, 22.417], [8.418, 0.951, 22.761], [6.06, 4.48, 23.775], [7.299, 2.703, 21.17], [1.785, 6.226, 24.752], [5.064, 6.167, 22.186], [6.945, 4.366, 17.18], [0.354, 6.439, 19.462], [4.19, 5.963, 20.152], [2.881, 0.97, 19.209], [1.986, 1.035, 21.253], [8.45, 8.18, 22.808], [9.47, 0.977, 24.53], [8.022, 9.846, 16.035], [9.932, 2.511, 20.866], [6.058, 0.979, 23.782], [8.256, 2.727, 24.877], [3.114, 7.978, 24.714], [6.948, 6.232, 23.157], [1.941, 2.689, 19.214], [4.221, 7.98, 20.682], [1.785, 9.723, 24.756], [4.049, 7.909, 22.929], [6.948, 2.728, 23.158], [1.382, 3.128, 21.017], [8.254, 6.222, 24.872], [6.955, 7.962, 19.285], [9.933, 7.394, 15.019], [0.166, 4.845, 20.652], [7.971, 6.313, 21.275], [9.472, 4.478, 24.517], [1.433, 3.242, 15.547], [8.08, 8.919, 17.789], [3.11, 0.975, 24.703], [0.033, 2.719, 23.814], [4.958, 9.731, 22.362], [6.948, 9.729, 23.16], [8.468, 4.372, 22.749], [0.594, 6.298, 17.361], [8.253, 9.723, 24.883], [0.032, 6.225, 23.816], [0.032, 9.723, 23.825], [6.057, 7.979, 23.784], [0.745, 4.472, 25.59], [4.018, 4.46, 22.928], [4.0, 1.014, 22.746], [5.438, 9.445, 20.067], [8.611, 4.271, 20.589], [9.361, 5.768, 16.65], [2.319, 6.517, 19.374], [9.47, 7.978, 24.526], [6.659, 5.974, 18.334], [3.112, 4.479, 24.702], [9.594, 8.141, 18.807], [1.971, 9.677, 19.324], [4.509, 0.726, 20.348], [9.328, 3.761, 16.542], [8.879, 5.512, 18.804], [1.158, 9.596, 21.127], [2.455, 9.448, 22.787], [0.745, 0.978, 25.599], [8.462, 1.157, 20.486], [7.199, 9.744, 21.143], [7.507, 1.915, 16.464], [9.788, 10.12, 20.845], [1.784, 2.724, 24.75], [0.744, 7.972, 25.597], [8.341, 2.805, 18.9], [8.649, 8.206, 20.752], [0.214, 7.725, 21.041], [4.718, 6.427, 18.156], [2.465, 2.868, 22.869], [3.191, 4.448, 21.0], [2.698, 6.284, 22.952], [4.928, 4.586, 15.05], [10.01, 6.532, 14.136], [3.214, 7.583, 13.862], [2.815, 7.401, 17.257], [7.02, 3.996, 14.26], [6.044, 5.058, 19.942], [9.352, 3.036, 13.308], [2.473, 1.181, 13.334], [2.755, 6.807, 14.613], [2.294, 0.051, 13.482], [1.806, 5.821, 11.369], [4.95, 9.536, 18.118], [5.461, 0.976, 12.208], [2.65, 2.322, 13.197], [1.506, 4.716, 11.559], [2.079, 6.935, 11.22], [2.146, 3.882, 16.191], [10.235, 1.248, 12.475], [10.102, 9.255, 11.943], [5.975, 4.286, 14.687], [6.488, 2.436, 10.134]]}, "structure_after_r2SCAN": {"cell_angstrom": [10.5, 10.5, 31.0], "elements": "O O Si O Si Si Si O O O O Si O O O O O O O Si O Si O Si O Si Si O O Si O Si O O O O O Si O O Si O Si Si O O Si O O O O Si Si O O O Si O Si O O O O O O O O Si O Si Si O O O O O Hf O O Hf Hf Hf O O Hf O O O O O Hf O O Hf Hf Hf Hf O O O O O Hf O Hf O O O Hf O O O O O O O Hf Hf Hf Hf Hf O Hf Hf O O O O O O Hf O O Hf O O O Hf O O Hf O O O O O O C C La O O La C O O C O O O O O C O O C O", "tags": "10101110010010010110101010010010010000111011101000000100111001110110001011212111111121122221121212111121122121122222111111212111111121111221111111111111111111111111111", "positions_angstrom": [[5.718, 7.841, 10.683], [4.858, 1.587, 7.87], [4.938, 6.802, 9.715], [4.294, 5.002, 6.948], [7.791, 2.852, 17.31], [5.184, 2.062, 11.1], [6.878, 0.313, 15.591], [9.667, 4.363, 6.352], [8.791, 8.791, 8.496], [3.844, 1.565, 10.292], [9.619, 6.216, 8.016], [8.195, 3.984, 6.973], [4.325, 5.638, 10.66], [8.882, 0.385, 5.401], [7.023, 5.058, 6.617], [7.467, 6.729, 16.794], [2.601, 3.229, 6.136], [3.089, 7.803, 12.463], [8.713, 3.087, 11.231], [2.325, 1.642, 6.237], [5.312, -0.074, 15.548], [7.65, 1.052, 6.247], [9.795, 4.985, 14.379], [9.894, 7.629, 8.752], [6.068, 8.896, 13.048], [5.708, 5.776, 7.205], [1.197, 8.036, 6.476], [3.334, 0.355, 17.225], [0.794, 8.129, 8.074], [0.125, 5.529, 6.922], [7.951, 7.365, 12.037], [8.999, 10.402, 8.501], [2.305, 1.253, 7.84], [7.208, 0.736, 14.013], [0.942, 1.291, 5.494], [7.701, 0.554, 7.799], [5.988, 5.991, 8.792], [3.509, 1.893, 8.747], [6.902, 4.79, 10.772], [10.229, 6.506, 12.805], [5.499, 4.942, 11.557], [0.524, 9.231, 5.624], [6.36, 7.568, 12.159], [6.575, -0.082, 12.74], [7.696, -0.258, 18.881], [8.339, 3.732, 8.57], [4.321, 9.706, 16.653], [3.242, 3.494, 8.756], [4.696, 9.592, 7.313], [5.389, 7.23, 6.543], [7.774, 2.646, 6.194], [4.857, 0.524, 6.612], [4.173, 8.086, 7.221], [5.765, 6.12, 12.704], [3.883, 7.493, 8.714], [3.593, 0.827, 5.628], [7.665, 3.483, 10.1], [7.756, -0.155, 11.669], [9.508, 7.586, 11.768], [1.544, 5.079, 7.582], [6.196, 0.616, 5.713], [2.188, 3.809, 16.379], [4.967, 3.461, 11.968], [9.978, 7.188, 10.294], [0.556, 6.672, 5.855], [9.494, 0.348, 9.972], [3.466, 8.492, 16.035], [10.387, 0.167, 5.981], [2.803, 8.039, 6.36], [2.924, 4.26, 7.352], [9.372, 0.017, 11.56], [10.269, 0.291, 7.591], [4.617, 2.387, 22.341], [8.105, 0.644, 22.718], [5.747, 4.177, 23.727], [7.056, 2.415, 21.127], [1.472, 5.924, 24.704], [4.756, 5.879, 22.132], [6.747, 4.101, 17.14], [0.1, 6.167, 19.33], [3.887, 5.671, 20.07], [2.626, 0.593, 19.064], [1.92, 0.722, 21.183], [8.138, 7.867, 22.759], [9.158, 0.675, 24.481], [7.801, 9.584, 15.981], [9.728, 2.194, 20.851], [5.746, 0.677, 23.734], [7.944, 2.425, 24.828], [2.802, 7.675, 24.665], [6.635, 5.929, 23.108], [1.691, 2.329, 19.079], [3.919, 7.686, 20.574], [1.473, 9.421, 24.707], [3.746, 7.618, 22.886], [6.636, 2.426, 23.109], [1.179, 2.821, 20.894], [7.942, 5.919, 24.824], [6.713, 7.586, 19.338], [9.524, 7.09, 14.872], [-0.044, 4.538, 20.51], [7.756, 5.981, 21.229], [9.159, 4.175, 24.468], [0.836, 2.28, 15.31], [7.678, 8.647, 17.732], [2.798, 0.673, 24.654], [-0.279, 2.417, 23.765], [4.643, 9.449, 22.272], [6.636, 9.427, 23.112], [8.174, 4.063, 22.709], [0.27, 6.018, 17.206], [7.941, 9.421, 24.834], [-0.28, 5.922, 23.768], [-0.28, 9.421, 23.777], [5.745, 7.677, 23.735], [0.433, 4.17, 25.541], [3.711, 4.158, 22.88], [3.665, 0.711, 22.748], [5.24, 9.086, 19.966], [8.411, 3.965, 20.561], [9.018, 5.452, 16.598], [2.069, 6.144, 19.121], [9.158, 7.675, 24.477], [6.413, 5.675, 18.352], [2.8, 4.177, 24.653], [9.241, 7.828, 18.733], [1.631, 9.38, 19.261], [4.351, 0.331, 19.988], [9.049, 3.421, 16.403], [8.644, 5.199, 18.718], [0.906, 9.297, 21.077], [2.156, 9.153, 22.76], [0.432, 0.675, 25.55], [8.231, 0.855, 20.49], [6.912, 9.431, 21.102], [7.167, 1.624, 16.455], [9.541, 9.812, 20.881], [1.471, 2.422, 24.702], [0.431, 7.669, 25.549], [8.13, 2.527, 18.851], [8.397, 7.912, 20.693], [0.005, 7.425, 20.925], [4.473, 6.04, 18.055], [2.149, 2.577, 22.823], [2.891, 4.16, 20.932], [2.396, 5.981, 22.903], [4.689, 4.446, 15.116], [9.828, 6.233, 14.04], [2.769, 7.089, 13.309], [2.607, 6.612, 16.865], [6.795, 3.918, 14.302], [5.732, 4.762, 19.924], [9.086, 2.744, 13.451], [2.689, 0.798, 13.597], [2.429, 6.324, 14.131], [2.296, -0.295, 13.614], [1.315, 4.446, 11.466], [5.327, 9.132, 17.848], [5.411, 0.847, 12.134], [3.081, 1.9, 13.589], [1.056, 3.473, 12.057], [1.576, 5.414, 10.911], [1.501, 3.04, 15.864], [10.037, 1.023, 12.583], [10.01, 9.078, 11.985], [5.749, 4.174, 14.758], [6.422, 2.368, 10.082]]}, "run_times": ["melt and quench of 2 cells with the learned potential PET-MAD, 64 runs (167 atoms): 2,798 to 6,594 s each on 4 vCPUs (AMD EPYC, Intel Xeon).", "r²SCAN relaxation, 121 runs (167 atoms): 194 to 1,022 s each on 16 vCPUs (AMD EPYC, Intel Xeon).", "HSE06 single point, 4 runs (167 atoms): 457 to 934 s each on 16 vCPUs (AMD EPYC, Intel Xeon)."]}